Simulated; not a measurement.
{"formula": "K2UBr4Cl2", "space_group": "C2/m", "property": "magnetic ground state among collinear orders", "method": {"name": "r²SCAN+U (U = 1 eV on uranium)", "program": "dft", "known_error": "On oxides and halides of Ce and uranium we have tested it on only two measured magnets, which are too few to give its error."}, "notes": ["The moments are spins alone, and a site's is that within a sphere whose radius is about 0.4 of its atom's shortest bond.", "The values with spin–orbit coupling rest on a further run, with no atom moved and the spins started along c. All the others leave it out. A small change in an actinide's spin doesn't show that the coupling matters little.", "The moments on uranium are the spins alone, without the orbital moment, which opposes the spin and is usually as large or larger. The real moments on uranium, and their order, may be quite different, or they may vanish.", "In our tests on UO₂, CeO₂ and CeF₃, the gap in r²SCAN+U was about 1 to 3 eV too narrow (against the measured gaps in Chen and Kaltsoyannis, J. Phys. Chem. C 126, 11426, 2022; Lukens et al., Chemical Science, 2023; and Itoh et al., Journal of Luminescence, 2009).", "With spin–orbit coupling a gap in r²SCAN+U is usually too narrow, so it needn't be nearer the real one than the gap without."], "caution": "Some of these results are doubtful; see the notes after them.", "values": {"magnetic_order": "ferromagnetic", "kind_of_order_is_decided_in_this_method": false, "net_moment_μB_per_formula_unit": 2.0, "magnetisation_T": 0.074, "site_moments_μB": {"U": 1.89}, "with_spin_orbit": {"sizes_of_spin_moments_μB": {"U": 1.78}, "net_spin_moment_μB_per_formula_unit": 1.9}, "without_it_on_the_same_k_points": {"sizes_of_spin_moments_μB": {"U": 1.89}, "net_spin_moment_μB_per_formula_unit": 2.0}, "list_of_orders": [{"order": "spins opposed in all of the U–U pairs at 7.50 Å and all at 7.70 Å", "energy_meV_per_magnetic_atom": -0.6}, {"order": "spins opposed in half of the U–U pairs at 7.50 Å and half at 7.70 Å", "energy_meV_per_magnetic_atom": -0.5}, {"order": "spins opposed in all of the U–U pairs at 7.50 Å and none at 7.70 Å", "energy_meV_per_magnetic_atom": -0.5}, {"order": "spins opposed in none of the U–U pairs at 7.50 Å and all at 7.70 Å", "energy_meV_per_magnetic_atom": -0.4}, {"order": "parallel spins", "energy_meV_per_magnetic_atom": 0}]}, "structure": {"cell": {"a": 12.861, "b": 7.704, "c": 7.764, "beta": 124.96}, "sites": [["K", "4i", 0.2395, 0, 0.7324], ["U", "2a", 0, 0, 0], ["Br", "8j", 0.0504, 0.2518, 0.2983], ["Cl", "4i", 0.2393, 0, 0.1397]], "relaxed_in": "r²SCAN+U (U = 1 eV on uranium)", "starting_structure": "a calculated one from the Alexandria database"}, "ground_state": {"method": "r²SCAN+U", "program": "dft", "energy_above_hull_meV_per_atom": 16}, "notes_on_the_results": {"notes": ["By their coarse meshes of k-points, the list's energies can be several meV off.", "The magnetic order is undecided, since the lowest states are too close to rank with confidence. One of them has opposed spins and no net moment, and the values are for another. The spins lie 7.5 Å or more apart and hardly couple, so they would be paramagnetic at all but the lowest temperatures.", "This is the lowest state found from six collinear starts. The list's distances and energies, per U, are from rougher runs with fewer k-points, on the structure relaxed from parallel spins. With the full k-points, and relaxed only where that promised a gain, the best other state lies within 0.1 meV per U of it. The gap depends on the order: in r²SCAN+U and on the same k-points, another state, with opposed spins and no net moment, has a gap that is 0.06 eV wider. The list leaves out the state without moments, which lies at +1182.", "The electrons with a U may settle in several states, and this is the lowest that a search found in this cell."]}}